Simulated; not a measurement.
{"formula": "Ru3IrGa4", "space_group": "Pmmm", "property": "Bader charges", "method": {"name": "r²SCAN, with Bader's analysis of the density", "program": "our DFT code", "known_error": "In our tests on over 100 crystals, our DFT code's and VASP's mean charges of an element differed by 0.01 e in the median, and by about 0.3 e at most, in perchlorates, where our DFT code's match a calculation with all the electrons."}, "notes": ["Sites are numbered by element in the order of the structure's list, and are given only where an element's atoms differ by 0.05 e or more.", "A Bader charge is not an oxidation state: in a salt it's usually smaller, and in an alloy it also counts how the atoms share the space.", "Our own script averages the atoms' charges, and gives any maximum of the density on a bond between two like atoms of a non-metal or metalloid to those atoms.", "Electrons between the atoms, as in an electride, count as an atom's unless the density has a maximum there.", "The values leave out spin–orbit coupling."], "caution": "The crystal's structure or ground state is in some doubt; see the notes after the results.", "structure": {"cell": {"a": 2.999, "b": 4.25, "c": 8.5}, "sites": [["Ru", "1a", 0, 0, 0], ["Ru", "2r", 0, 0.5, 0.2518], ["Ir", "1c", 0, 0, 0.5], ["Ga", "1f", 0.5, 0.5, 0], ["Ga", "1h", 0.5, 0.5, 0.5], ["Ga", "2s", 0.5, 0, 0.2463]], "relaxed_in": "r²SCAN", "starting_structure": "a calculated one from the Alexandria database"}, "values": {"mean_charges_e": {"Ru": -0.56, "Ir": -0.96, "Ga": 0.66}, "charges_of_unlike_sites_e": {"Ga1": 0.58, "Ga2": 0.74, "Ga3": 0.66}, "mean_basin_volumes_Å3": {"Ru": 16.1, "Ir": 18.1, "Ga": 10.5}}, "ground_state": {"method": "r²SCAN", "program": "our DFT code", "energy_above_hull_meV_per_atom": 12, "magnetic_order": "ferromagnetic", "kind_of_order_is_decided_in_this_method": false}, "notes_on_the_results": {"notes": ["The remaining notes are on the crystal's structure and ground state.", "The magnetic order is undecided, since the lowest states are too close to rank with confidence. DFT often gives a metal weak moments that the real one lacks, so this one's may not be real."]}, "run_times": {"this_property": ["Our DFT code, r²SCAN single point with Bader charges (8 atoms, 768 k-points, spin-polarised): 47 s on 16 vCPUs (AMD EPYC)."]}}